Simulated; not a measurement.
{"formula": "Zn5In", "space_group": "C2/m", "property": "relaxed structure and formation energy", "method": {"name": "r²SCAN", "program": "dft", "known_error": "On alloys and other crystals with few anions or none in our tests, it missed measured formation enthalpies by 0.05 eV per atom and volumes by 1.5% on average. Its competing phases and elements may have used any of our builds. Put on one zero, their energies agreed within 0.13 meV per atom in nine of ten, but about one magnetic run in fifty ended in another state."}, "notes": ["DFT took every step of the relaxation. No distortion of lower symmetry was looked for, except any that an order of spins or orbitals brings, so the crystal may be unstable against one.", "The hull is built from a list of measured and predicted phases of these elements, in the same method. Most of those were relaxed by a learned potential and then loosely by DFT, which in a few left the potential's cell as it was.", "The states at the Fermi level are averaged over about 0.1 eV.", "A label such as Zn1 counts that element's sites, in the structure's order.", "The formation energy is relative to hcp Zn and tetragonal In.", "Our list of phases has no other structure of this formula, so none was compared."], "caution": "Some of these results are doubtful; see the notes after them.", "structure": {"cell": {"a": 12.162, "b": 2.72, "c": 6.225, "beta": 89.01}, "sites": [["Zn", "2a", 0, 0, 0], ["Zn", "4i", 0.3053, 0, 0.647], ["Zn", "4i", 0.3287, 0, 0.1053], ["In", "2c", 0, 0, 0.5]], "relaxed_in": "r²SCAN", "before_relaxation": {"source": "a calculated one from the Alexandria database", "space_group": "C2/m", "cell": {"a": 12.077, "b": 2.777, "c": 6.399, "beta": 103.1}, "sites": [["Zn", "2a", 0, 0, 0], ["Zn", "4i", 0.3095, 0, 0.6775], ["Zn", "4i", 0.3371, 0, 0.1282], ["In", "2c", 0, 0, 0.5]]}}, "values": {"formation_energy_eV_per_atom": 0.083, "energy_above_hull_meV_per_atom": 86, "cohesive_energy_eV_per_atom": 1.54, "band_gap_eV": 0.0, "states_at_fermi_level_per_eV_per_atom": 0.26, "unenhanced_sommerfeld_coefficient_mJ_per_K2_per_mol_of_atoms": 0.6, "density_g_per_cm3": 7.13, "volume_Å3_per_atom": 17.15, "magnetic_order": "none", "dimensions_of_bonding": 3, "is_polar": false, "nearest_neighbours_Å": {"Zn–Zn": 2.56, "In–In": 2.72}, "neighbours": {"Zn1": "6 Zn (4 at 2.56 and 2 at 2.72 Å) and 2 In at 3.11 Å", "Zn2": "7 Zn at 2.61 to 2.87 Å and 2 In at 2.87 Å", "Zn3": "9 Zn at 2.56 to 2.87 Å and 2 In at 3.52 Å [1 more Zn at 3.38 Å]", "In": "2 In at 2.72 Å and 10 Zn (4 at 2.87, 2 at 3.11 and 4 at 3.52 Å)"}, "lowest_mixture_of_other_formulas": [{"formula": "Zn", "share_of_atoms": 0.75}, {"formula": "ZnIn2", "space_group": "Fm-3m", "share_of_atoms": 0.25, "formation_energy_eV_per_atom": -0.011, "structure_is_from": "Alexandria"}], "energy_above_that_mixture_meV_per_atom": 86}, "notes_on_the_results": {"notes": ["The crystal's relaxation moved far from the starting structure.", "No lower state came from starting with parallel spins."]}, "run_times": {"relaxation_and_ground_state": ["The learned potential PET-MAD, first guess at the structure, which DFT may not use (6 atoms): 30 s on 4 vCPUs (Intel Xeon).", "r²SCAN single point, 10 runs (6 atoms): from 8 s (108 k-points, spin-polarised) to 19 s (972 k-points) on 4 vCPUs (AMD EPYC), summing to 2.0 min.", "r²SCAN relaxation, 4 runs (6 atoms): from 12 s (360 k-points, 10 steps) to 17 s (972 k-points, 7 steps) on 16 vCPUs (AMD EPYC), summing to 55 s.", "r²SCAN relaxation, 2 runs (6 atoms, 160 k-points): 10 s (2 steps) and 19 s (10 steps) on 4 vCPUs (AMD EPYC).", "r²SCAN single point with band energies (6 atoms, 540 k-points, bands at 575 k-points): 9 s on 16 vCPUs (AMD EPYC).", "Together these used 29 vCPU-minutes."]}}